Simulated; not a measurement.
{"formula": "PtTe", "space_group": "Cmcm", "property": "Bader charges", "method": {"name": "r²SCAN, with Bader's analysis of the density", "program": "our DFT code", "known_error": "In our tests on over 100 crystals, our DFT code's and VASP's mean charges of an element differed by 0.01 e in the median, and by about 0.3 e at most, in perchlorates, where our DFT code's match a calculation with all the electrons."}, "notes": ["A Bader charge is not an oxidation state: in a salt it's usually smaller, and in an alloy it also counts how the atoms share the space.", "Our own script averages the atoms' charges, and gives any maximum of the density on a bond between two like atoms of a non-metal or metalloid to those atoms.", "Electrons between the atoms, as in an electride, count as an atom's unless the density has a maximum there.", "The values leave out spin–orbit coupling."], "structure": {"cell": {"a": 5.385, "b": 7.609, "c": 4.362}, "sites": [["Pt", "4c", 0, 0.1113, 0.25], ["Te", "4c", 0, 0.6932, 0.25]], "relaxed_in": "r²SCAN", "starting_structure": "a calculated one from the Alexandria database"}, "values": {"mean_charges_e": {"Pt": -0.41, "Te": 0.41}, "mean_basin_volumes_Å3": {"Pt": 20.8, "Te": 23.8}}, "ground_state": {"method": "r²SCAN", "program": "our DFT code", "energy_above_hull_meV_per_atom": 109, "magnetic_order": "none"}, "notes_on_the_results": {"notes": ["The remaining notes are on the crystal's structure and ground state.", "The crystal lies 109 meV per atom above another structure of this formula, a measured one (COD 8104022) in space group R-3m."]}, "run_times": {"this_property": ["Our DFT code, r²SCAN single point with Bader charges (4 atoms, 2,376 k-points): 34 s on 4 vCPUs (AMD EPYC)."]}}